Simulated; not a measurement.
{"formula": "Hg2TeBr3", "space_group": "P2_1/c", "property": "Bader charges", "method": {"name": "r²SCAN+rVV10, with Bader's analysis of the density", "program": "our DFT code", "known_error": "In our tests on over 100 crystals, our DFT code's and VASP's mean charges of an element differed by 0.01 e in the median, and by about 0.3 e at most, in perchlorates, where our DFT code's match a calculation with all the electrons."}, "notes": ["Sites are numbered by element in the order of the structure's list, and are given only where an element's atoms differ by 0.05 e or more.", "A Bader charge is not an oxidation state: in a salt it's usually smaller, and in an alloy it also counts how the atoms share the space.", "Our own script averages the atoms' charges, and gives any maximum of the density on a bond between two like atoms of a non-metal or metalloid to those atoms.", "The values leave out spin–orbit coupling.", "The remaining notes are on the crystal's structure and ground state.", "The gap of a halide in r²SCAN+rVV10 is typically 25 to 35% too narrow, by our tests."], "caution": "The crystal's structure or ground state is in some doubt; see the notes after the results.", "structure": {"cell": {"a": 7.517, "b": 10.004, "c": 11.576, "beta": 122.09}, "sites": [["Hg", "4e", -0.0381, 0.1884, 0.0274], ["Hg", "4e", 0.4683, 0.065, 0.6542], ["Te", "4e", 0.0891, 0.0632, 0.6273], ["Br", "4e", 0.2356, 0.7438, 0.7632], ["Br", "4e", 0.2656, 0.021, 0.0142], ["Br", "4e", 0.3488, 0.1539, 0.3675]], "relaxed_in": "r²SCAN+rVV10", "starting_structure": "a calculated one from the Materials Project"}, "values": {"mean_charges_e": {"Hg": 0.52, "Te": 0.31, "Br": -0.45}, "charges_of_unlike_sites_e": {"Br1": -0.46, "Br2": -0.4, "Br3": -0.5}, "mean_basin_volumes_Å3": {"Hg": 24.9, "Te": 32.0, "Br": 34.2}}, "ground_state": {"method": "r²SCAN+rVV10", "program": "our DFT code", "energy_above_hull_meV_per_atom": 0, "magnetic_order": "none"}, "notes_on_the_results": {"notes": ["The remaining notes are on the crystal's structure and ground state.", "The crystal's relaxation moved far from the starting structure."]}, "run_times": {"this_property": ["Our DFT code, r²SCAN+rVV10 single point with Bader charges (24 atoms, 60 k-points): 34 s on 16 vCPUs (AMD EPYC)."]}}